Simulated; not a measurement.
{"formula": "AlVAsO6", "space_group": "P4_2nm", "property": "effective masses", "method": {"name": "r²SCAN+U without spin–orbit coupling or phonons, as the bare bands' conductivity masses, averaged over each edge's carriers at 300 K", "program": "The DFT code and BoltzTraP2 26.3.1"}, "notes": ["A carrier's mass is the harmonic mean over directions.", "The distance to the next band is the least at one k-point, among the states within 0.1 eV of the edge.", "The moments are held in their order, which a real crystal may have lost at 300 K. Another order, even of nearly the same energy, can halve or double a heavy mass.", "These masses can depend strongly on the U, and with the same U two codes differed by a quarter in one of our tests. Real carriers in such a crystal may hop as small polarons, which are left out.", "Coordinates of k are in the reciprocal axes of the conventional cell.", "The remaining notes are on the crystal's structure and ground state.", "r²SCAN+U can choose the wrong magnetic order, or give one to a crystal that really has none.", "A U can give moments to a compound with one d electron that really has none, as it does the metal SrVO₃, and VO₂, whose ions really pair."], "caution": "Some of these results are doubtful; see the notes after them.", "values": {"electron_mass_mₑ": 5.8, "electron_masses_by_direction_mₑ": {"in the ab plane": 4.5, "along c": 15}, "electron_density_of_states_mass_mₑ": 7.0, "effective_density_of_conduction_states_at_300_K_per_cm3": 4.7e+20, "conduction_bottom_at": "near k = (0.39, 0.39, 0)", "distance_to_the_next_conduction_band_of_its_spin_eV": 0.22, "hole_mass_mₑ": 11, "hole_masses_by_direction_mₑ": {"in the ab plane": 12, "along c": 10}, "hole_density_of_states_mass_mₑ": 15, "effective_density_of_valence_states_at_300_K_per_cm3": 1.4e+21, "valence_top_at": "Γ", "distance_to_the_next_valence_band_of_its_spin_eV": 0.05}, "structure": {"cell": {"a": 4.384, "c": 8.632}, "sites": [["Al", "2a", 0, 0, 0], ["V", "2a", 0, 0, 0.3319], ["As", "2a", 0, 0, 0.665], ["O", "4c", 0.1916, 0.1916, 0.8274], ["O", "4c", 0.1938, 0.1938, 0.5048], ["O", "4c", 0.2029, 0.2029, 0.1622]], "relaxed_in": "r²SCAN+U (U = 1 eV on V)", "starting_structure": "a calculated one from the Alexandria database"}, "ground_state": {"method": "r²SCAN+U", "program": "dft", "energy_above_hull_meV_per_atom": 0, "magnetic_order": "antiferromagnetic"}, "notes_on_the_results": {"notes": ["The gap of these bands, 1.72 eV, is well under HSE06's, 3.02, but HSE06 can overstate the gaps of such compounds, so either may be the nearer."], "on_the_method": {"known_error": "We have no test on magnets or on bands as narrow as its electrons' and holes', whose masses depend strongly on the functional and the U, and whose real carriers often hop as small polarons."}}, "run_times": {"this_property": ["r²SCAN+U single point with band energies, 7 runs (18 atoms, 216 k-points, spin-polarised): from 16 s (bands at 1 k-point) to 51 s (bands at 320 k-points) on 16 vCPUs (AMD EPYC), summing to 3.9 min.", "BoltzTraP2, band interpolation and Boltzmann transport (18 atoms, 10 bands, 609 irreducible k-points): 25 s on 4 vCPUs (Intel Xeon).", "Together these used 64 vCPU-minutes."]}}